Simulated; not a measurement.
{"formula": "HgO", "space_group": "P3_221", "property": "orbital make-up of the electronic states", "method": {"name": "r²SCAN+rVV10, with Löwdin's projections of the states", "program": "our DFT code", "known_error": "In our tests on 61 crystals, our DFT code and VASP agreed within 0.05 eV on a centre and 1 point on a share nine times in ten, but another choice of orbitals often changes a share by 10 to 60% of itself, and typically moves a centre by 0.1 eV, or by 0.3 for an early metal's d and 0.7 for a metal's p."}, "notes": ["Our DFT code projects the states on free atoms' orbitals, made orthogonal by Löwdin's method, and our own script averages over energy, so counts and shares are approximate.", "A shell's centre is the mean energy of the middle 80% of its filled states, over all its element's atoms, and its marks are the means around their 10% and 90% points. Its count includes its share of the bonds, so a formally empty shell has one too.", "What a shell has below the lowest energy that is counted, as in the 2s bands of N, O and F, is left out, so its count can be short.", "Energies are from the valence-band top, and states are counted down to −12 eV, or −17 for Hg 5d. A shell may have gaps between its marks, so its centre is a mean and needn't be a level. Weight in a distant band can pull a mark far out, and the centre too.", "The shares of the highest filled and the lowest empty state are means over any states that are degenerate with them. Those within 0.3 eV can differ, since a flatter band nearby can outweigh that state.", "The rest of the states lies in shells that aren't named, such as most elements' outer s, or in no orbital, as between the atoms. Most metals' empty p shells aren't projected on, so their neighbours' counts and shares take in part of that weight.", "These states are calculated without spin–orbit coupling, which would split Hg 5d.", "The remaining notes are on the crystal's structure and ground state.", "The gap in r²SCAN+rVV10 is typically 20 to 30% too narrow, by our tests."], "structure": {"cell": {"a": 3.567, "c": 8.732}, "sites": [["Hg", "3a", 0.2426, 0, "2/3"], ["O", "3b", 0.537, 0, "1/6"]], "relaxed_in": "r²SCAN+rVV10", "starting_structure": "a calculated one from the Materials Project"}, "values": {"filled_shells": {"Hg 5d": {"electrons_per_atom": 9.7, "centre_eV": -5.52, "lower_mark_eV": -6.7, "upper_mark_eV": -3.6}, "O 2p": {"electrons_per_atom": 5.1, "centre_eV": -2.53, "lower_mark_eV": -6.6, "upper_mark_eV": -0.5}}, "shares_within_0.3_eV_of_the_valence_band_top_percent": {"O 2p": 76, "Hg 5d": 16, "the rest": 8}, "shares_within_0.3_eV_of_the_conduction_band_bottom_percent": {"O 2p": 44, "Hg 5d": 21, "the rest": 35}, "shares_of_the_highest_filled_state_percent": {"O 2p": 78, "Hg 5d": 15, "the rest": 7}, "shares_of_the_lowest_empty_state_percent": {"O 2p": 50, "Hg 5d": 25, "the rest": 25}}, "ground_state": {"method": "r²SCAN+rVV10", "program": "our DFT code", "energy_above_hull_meV_per_atom": 0, "magnetic_order": "none"}, "run_times": {"this_property": ["Our DFT code, r²SCAN+rVV10 single point with density of states (6 atoms, 192 k-points, 2,268-point k-mesh for the density of states): 7 s on 16 vCPUs (AMD EPYC)."]}}